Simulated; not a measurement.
{"formula": "NiGa4", "space_group": "Im-3m", "property": "Bader charges", "method": {"name": "r²SCAN, with Bader's analysis of the density", "program": "our DFT code", "known_error": "In our tests on over 100 crystals, our DFT code's and VASP's mean charges of an element differed by 0.01 e in the median, and by about 0.3 e at most, in perchlorates, where our DFT code's match a calculation with all the electrons."}, "notes": ["A Bader charge is not an oxidation state: in a salt it's usually smaller, and in an alloy it also counts how the atoms share the space.", "Our own script averages the atoms' charges, and gives any maximum of the density on a bond between two like atoms of a non-metal or metalloid to those atoms.", "Electrons between the atoms, as in an electride, count as an atom's unless the density has a maximum there."], "caution": "The crystal's structure or ground state is in some doubt; see the notes after the results.", "structure": {"cell": {"a": 5.526}, "sites": [["Ni", "2a", 0, 0, 0], ["Ga", "8c", 0.25, 0.25, 0.25]], "relaxed_in": "r²SCAN", "starting_structure": "a calculated one from the Alexandria database"}, "values": {"mean_charges_e": {"Ni": -0.46, "Ga": 0.12}, "mean_basin_volumes_Å3": {"Ni": 12.9, "Ga": 17.9}}, "ground_state": {"method": "r²SCAN", "program": "our DFT code", "energy_above_hull_meV_per_atom": 119, "magnetic_order": "none"}, "notes_on_the_results": {"notes": ["The remaining notes are on the crystal's structure and ground state.", "The crystal's relaxation moved far from the starting structure.", "The crystal's relaxation began in space group I-42m with 5 atoms in the primitive cell, and ended within 0.03 Å of the higher symmetry of space group Im-3m."]}, "run_times": {"this_property": ["Our DFT code, r²SCAN single point with Bader charges (5 atoms, 11×11×11 k-mesh): 28 s on 4 vCPUs (Intel Xeon)."]}}